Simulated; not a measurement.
{"formula": "ZnGa8Al2", "space_group": "P4/mmm", "property": "optical response and colour of a metal", "method": {"name": "r²SCAN", "program": "dft", "known_error": "In our tests on 21 metals, its reflectance near 633 nm missed the measured one by 4 percentage points in the median, but by 19 to 28 in copper, TiN and AuAl₂, and in an earlier test by 38 in VN."}, "notes": ["The spectrum is that of independent particles, without local fields or spin–orbit coupling. The free electrons' damping isn't calculated, but taken as 0.1 eV. The transitions between bands are smeared by 0.1 eV, and their lifetimes, which would smooth peaks and dips, are left out.", "A reflectance is a flat surface's at normal incidence, and the colour is that of its mirror reflection in daylight. They and ε are means over polarisations. The film is free-standing and has that mean ε, and the sunlight is AM1.5G. The sphere is far smaller than the wavelength, and a value for a range is a mean over photon energy.", "The lowest plasmon is taken as the first energy at which ε₁ rises through zero with an ε₂ under 2, or under 5 if that zero is sharp. The strongest peak of energy loss can lie far higher. Over 8 eV ε₁ often grazes zero, so the plasmon can be many eV wide, and another zero could have counted. Its energy hasn't been tested against measurement."], "caution": "The crystal's structure or ground state is in some doubt; see the notes after the results.", "values": {"unscreened_plasma_energy_of_free_electrons_eV": 8.93, "least_unscreened_plasma_energy_over_polarisations_eV": 7.94, "polarisation_of_plasmon_and_onset": "across c", "lowest_plasmon_eV": 13.87, "interband_onset_eV": null, "reflectance_percent": {"450 nm": 93, "550 nm": 93, "633 nm": 93, "650 nm": 93}, "permittivity_at_633_nm": {"ε1": -58, "ε2": 19}, "interband_ε2": {"0.5 eV": 341, "0.75 eV": 173, "1 eV": 99, "1.25 eV": 61, "1.5 eV": 37, "2 eV": 17, "3 eV": 4.7, "5 eV": 0.87}, "plasmonic_quality_−ε1/ε2_at_633_nm": 3.1, "colour_CIELAB": {"L*": 97, "a*": 0, "b*": 0, "C*": 0}, "sunlight_absorbed_by_an_opaque_piece_percent": 7, "daylight_through_a_10_nm_film_percent": 9, "width_of_hyperbolic_range_eV": 0.0, "absorption_of_a_small_sphere_in_water_um2_per_um3": {"400 to 700 nm": 2.0, "700 to 1350 nm": 0.55}, "mean_interband_ε2_from_800_to_2500_nm": 123}, "structure": {"cell": {"a": 4.431, "c": 9.919}, "sites": [["Zn", "1a", 0, 0, 0], ["Ga", "2e", 0, 0.5, 0.5], ["Ga", "2h", 0.5, 0.5, 0.3089], ["Ga", "4i", 0, 0.5, 0.1435], ["Al", "2g", 0, 0, 0.3236]], "relaxed_in": "r²SCAN", "starting_structure": "a calculated one from the Alexandria database"}, "ground_state": {"method": "r²SCAN", "program": "dft", "energy_above_hull_meV_per_atom": 154, "magnetic_order": "none"}, "notes_on_the_results": {"notes": ["The free electrons' plasma energy is 8.93 eV (9.4 across c and 7.9 along c). The plasmon is given for light polarised across c, where the crystal conducts best. With the transitions between bands, the lowest plasmon lies at 13.87 eV, where that polarisation's ε₁ rises through zero and ε₂, with the free electrons' part, is 0.11.", "For light polarised across c, the ε₂ of the transitions between bands is already over 1 at 0.3 eV, the lowest energy that is looked at, so no onset is given. But it falls under 1 higher up. Counting only energies below 5 eV, it stays there longest from 4.71 eV, and that stretch lasts up to 20 eV, as far as is looked. A clear window, in which it stays under 1 just above the plasmon, is looked for only where the plasmon lies under 5 eV.", "At 633 nm, depending on the polarisation, it reflects 94% across c and 90% along c, a contrast of 3 points by the unrounded values.", "The absorption of a small sphere of it in water has no strong, clear peak between 0.5 and 5 eV, but rises to 20 μm² per μm³ by 5 eV. The sphere's plasmon needs ε₁ near −3.5 and a small ε₂.", "The remaining notes are on the crystal's structure and ground state.", "Started from a learned potential's guess instead, DFT relaxes the crystal into another form, with space group P4/mmm and 17.48 Å³ per atom, which is 35 meV per atom lower, and which the energy above the hull doesn't count."]}, "run_times": {"this_property": ["r²SCAN single point with independent-particle optics (11 atoms, 294 k-points, 147-point k-mesh for the optics, 121 bands, k·p interpolation between the k-points): 2.3 min on 4 vCPUs (Intel Xeon)."]}}